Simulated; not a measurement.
{"formula": "Li2PtH6", "space_group": "Fm-3m", "property": "point defect", "of": {"defect": "Pt vacancy"}, "method": {"name": "r²SCAN supercell at one k-point, searched from several starting structures in PBEsol, corrected for its size, and set against HSE06's band edges", "program": "VASP 6.6.1, with our DFT code for the band edges and the permittivity, and pydefect 0.10.1 for the correction"}, "notes": ["The remaining notes are on the crystal's structure and ground state.", "The gap in r²SCAN is typically 20 to 30% too narrow, by our tests."], "caution": "Some of these results are doubtful; see the notes after them.", "values": {"host_band_gap_eV": 3.9, "stable_charges": [2, 0], "transition_levels": [{"charges": "+2/0", "above_valence_band_eV": 3.52, "below_conduction_band_eV": 0.38}], "formation_energy_with_fermi_level_at_valence_band_top_eV": {"+2": -4.36, "+1": -0.62, "0": 2.67, "-1": 7.32, "-2": 11.21}, "formation_energy_with_fermi_level_in_mid_gap_eV": -0.46, "growth_for_these_energies": {"chemical_potentials_from_elements_at_0_K_eV": {"Pt": -1.14}, "in_equilibrium_with": ["solid Li₂PtH₄ from our own calculations", "solid LiH from the Materials Project"]}, "opposite_growth": {"chemical_potentials_from_elements_at_0_K_eV": {"Pt": -0.23}, "in_equilibrium_with": ["solid Li₂PtH₄ from our own calculations", "solid LiPt₃ from Alexandria"], "adds_to_formation_energy_eV": 0.92}, "capture_of_a_carrier": {"charge_before": 0, "captures": "hole", "zero_phonon_line_eV": 3.29, "relaxation_energy_eV": 2.72, "mean_phonon_energy_meV": null, "huang_rhys_factor": null, "classical_barrier_to_nonradiative_capture_eV": null, "emission_peak_if_radiative_eV": null, "emission_width_at_300_K_eV": null}}, "structure": {"cell": {"a": 6.692}, "sites": [["Li", "8c", 0.25, 0.25, 0.25], ["Pt", "4a", 0, 0, 0], ["H", "24e", 0.2436, 0, 0]], "relaxed_in": "r²SCAN", "starting_structure": "a calculated one from the Materials Project"}, "ground_state": {"method": "r²SCAN", "program": "our DFT code", "energy_above_hull_meV_per_atom": 0, "magnetic_order": "none"}, "notes_on_the_results": {"notes": ["Charges from +2 to −4 were calculated, in a supercell of 72 atoms whose images lie 9.5 Å apart. There, at one mean-value k-point, away from Γ, VASP relaxed 39 defect structures with PBEsol, and then, with r²SCAN, the best at each charge that the defect held. A relaxation stops, often at its first step in the second functional, once it is predicted to gain under 4 meV more in the first or 8 meV in the second, and that gain is counted. One that runs out of steps may have up to 50 meV left. The size correction (after Kumagai and Oba) uses a static permittivity of 12.3.", "Aligned by the mean electrostatic potential, HSE06's valence-band top lies 0.37 eV below r²SCAN's, and its conduction-band bottom 0.23 eV above r²SCAN's, whose gap is 3.30 eV with the supercell's settings. These values leave out spin–orbit coupling, which narrows the ground state's gap by 0.06 eV. Unless it is said below, a deep level stays put while those edges move, so its depth changes by that edge's shift.", "The level (+2/0) takes more than one electron at once (negative U), and there the charge +1 lies 0.22 eV higher. No negative state was found to be stable in the gap (though the crossing (0/−2) lies only 0.37 eV inside the conduction band).", "At a charge of 0, one H atom nearby moves 1.7 Å, into the empty site, and then has 1 H at 0.80 Å, while 3 other H atoms move 0.9 to 1.3 Å, and 4 atoms have between them formed 2 H–H bonds of 0.80 Å. At a charge of +2, one H atom nearby moves 2.3 Å, into the empty site, and then has 1 H at 0.76 Å, while 3 other H atoms move 1.3 to 2.0 Å, and 6 atoms have between them formed 3 H–H bonds of 0.76 Å.", "At a charge of −2 it or the atoms near it can rearrange, but the best such structure that was found misses being stable by 0.74 eV where it comes nearest: one H atom nearby moves 1.4 Å, and then has 1 H at 0.77 Å, while one other H atom moves 1.1 Å.", "By these energies the crystal can't form from H₂ at 1000 K and 1 bar (−0.71 eV for H), so the growth that needs the least of that gas is taken, whether or not it is the best.", "At a charge of 0 the defect can capture a hole from the valence-band top, which frees 3.29 eV. The atoms then rearrange, by 6.5 amu^½ Å in mass-weighted distance, and give 2.72 eV to phonons, so the emission peaks at 0.57 eV. Of that relaxation, 0.40 eV is the correction for the cell's size, mostly for the ions' polarisation beyond it. The motion and its forces are only those within the cell. An atom moves by 1.5 Å or more, so that distance is too long if a like site lies nearer. By the forces that set off that motion, the phonons' mean energy is 70 meV, and so the Huang–Rhys factor is 39. That makes the band 1.03 eV wide at half its height in the cold, and 1.10 eV at 300 K. The two states' parabolas cross 0.03 eV up, which is the classical barrier to capture without light. Any error in HSE06's gap passes into these energies. This capture is at the level (+1/0), 3.29 eV above the valence-band top and 0.60 eV below the conduction-band bottom. That isn't among the levels above, since the state at a charge of +1 misses being stable by 0.22 eV where it comes nearest. In that state, with one unpaired electron and 62% of the atoms' spin on five Pt, one H atom nearby moves 1.3 Å, and then has 1 H at 0.76 Å, while 5 other H atoms move 0.7 to 1.2 Å, and 6 atoms have between them formed 3 H–H bonds of 0.75 Å. One pair of parabolas doesn't describe so long a move, so the phonons' energy, the Huang–Rhys factor and the barrier can't be trusted. By these energies so much of what the capture frees goes to phonons that it would hardly give light, so its peak and width are only for information. The hole is taken from its band's edge, though by this method it first traps itself in this crystal, by 0.90 eV, which would lower the zero-phonon line by as much. In our tests in GaN, this method's emission peaks were 0.15 to 0.9 eV too low.", "At a charge of −2 and −4 at least one starting structure didn't settle, or rearranged the whole cell, and is left out. At a charge of −2 or above, the vacancy's holes can bond the anions around it in many ways. So further starting structures brought those anions together, or moved one towards the empty site. The most promising new structures, if any, were also relaxed in r²SCAN, and count where it finds them clearly lower. A still lower one isn't ruled out.", "With the Fermi level at the valence-band top, the formation energy is 17.91 eV at a charge of −3 and 21.48 eV at −4. By these runs those charges are never stable, and in a larger cell the defect may not keep them.", "With the Fermi level less than 2.18 eV above the valence-band top its energy is below zero, so it would form until it had pushed the Fermi level back.", "At a charge of −1, where it isn't stable, the last carriers may be the band's own, which only so small a cell holds near the defect. The size correction reaches 1.5 eV, so the energy at a charge of −2 is less sure. Only the nearest neighbours are listed, so longer bonds may be left out. In such a compound of Pt, HSE06's gap may be too wide as well as too narrow, and the levels' depths err with it. The edges' error also passes into the formation energies of charged states, and of those with a shallow or localised carrier."], "on_the_method": {"known_error": "This sort of defect wasn't checked systematically, but donors' levels deeper than 0.1 eV were 0.4 eV from measured ones on average, and anion vacancies' 0.6 eV; formation energies were 0.5 eV off for Schottky and Frenkel pairs, nearly all in halides, and a like calculation of neutral oxygen vacancies was 0.8 eV off."}}, "run_times": {"this_property": ["Our DFT code, HSE06 single point with band energies (9 atoms, 4×4×4 k-mesh, bands at 2 k-points): 4 s on 16 vCPUs (Intel Xeon).", "Our DFT code, r²SCAN single point with band energies (9 atoms, 6×6×6 k-mesh, bands at 4 k-points): 3 s on 4 vCPUs (AMD EPYC).", "Our DFT code, r²SCAN DFPT Γ-point phonons, permittivity and Born charges with their ground state (9 atoms, 5×5×5 k-mesh, 6×6×6 k-mesh for the field's response in a reduced basis, 10×10×10 k-mesh for the sum of the electric susceptibility): 71 s on 4 vCPUs (Intel Xeon).", "pydefect, finite-size charge corrections, 39 runs: 1 to 3 s each on 4 vCPUs (AMD EPYC), summing to 85 s.", "Its runs, timed or not, include those on the perfect crystal, and any on an element, but not those behind its hull of competing phases."]}}